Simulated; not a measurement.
{"formula": "TiTaN2", "space_group": "P4/mmm", "property": "surface energy and work function", "of": {"face": "(0 0 1)", "terminations": ["TiN, with TaN at 2.16 Å beneath it as cut", "TaN, with TiN at 2.15 Å beneath it as cut"]}, "method": {"name": "r²SCAN on a slab", "program": "our DFT code", "known_error": "In our r²SCAN tests, work functions were 0.2 eV too low on average and up to 0.7 (37 faces of 16 crystals), and five elements' mean surface energies within 21% of measurement; compounds' are untested."}, "notes": ["The surface stress is rough: in our test on one face of a metal, it went from 0.8 to 1.9 N/m with the mesh and the thickness.", "The cut breaks 42.7 Ti–Ta (3.05 Å), 10.7 Ta–N (2.15 Å) and 10.7 Ti–N (2.15 Å) bonds per nm², for the two new faces together.", "The slab's two sides differ, so its energy and stress are their means, and any pair of numbers is in the order of the terminations.", "The slab is bare and stoichiometric. A learned potential (PET-OMat) chose its cut and starting positions, from which r²SCAN relaxed it, with its middle held. A reconstruction may have been missed, and no other thickness was tried.", "The values leave out spin–orbit coupling."], "values": {"mean_surface_energy_J_per_m2": 1.48, "work_function_eV": [2.86, 2.82], "mean_tensile_surface_stress_averaged_over_directions_N_per_m": 5.9, "outer_atoms_move_out_from_slab_middle_A": [{"Ti": -0.11, "N": 0.07}, {"Ta": -0.16, "N": 0.18}]}, "structure": {"cell": {"a": 3.061, "c": 4.31}, "sites": [["Ti", "1a", 0, 0, 0], ["Ta", "1d", 0.5, 0.5, 0.5], ["N", "1b", 0, 0, 0.5], ["N", "1c", 0.5, 0.5, 0]], "relaxed_in": "r²SCAN", "starting_structure": "an ordered model of a disordered alloy, made by putting other elements into a structure from the Materials Project or the Crystallography Open Database and relaxing it with the learned potential PET-OMat", "slab": {"atoms": 16, "thickness_A": 17.2, "surface_cell": {"a": 3.06, "b": 3.06, "gamma": 90.0}}}, "ground_state": {"method": "r²SCAN", "program": "our DFT code", "energy_above_hull_meV_per_atom": 154, "magnetic_order": "none"}, "repeats": [{"of": "a slab", "report": ["VASP repeated this slab, with its atoms where our DFT code left them. Its figures, with our DFT code's in brackets, are: surface energy 1.48 J/m² (1.48 J/m²); surface stress 5.9 N/m (5.9 N/m); work function 2.86 and 2.82 eV (2.86 and 2.82 eV).", "Its runs were for 2 slabs together."]}], "run_times": {"this_property": ["The learned potential PET-OMat, first guess at the structure, which DFT may not use (4 atoms): 9 s on 4 vCPUs (Intel Xeon).", "The learned potential PET-OMat, screening and relaxations of candidate slabs, 3 runs (at most 112 atoms): from 22 s (1 face) to 81 s (12 faces) on 16 vCPUs, summing to 2.6 min.", "Our DFT code, r²SCAN relaxation in a fixed cell (28 atoms, 81 k-points, cell with vacuum, 6 steps): 4 s on one H100 GPU.", "Our DFT code, r²SCAN relaxation in a fixed cell (16 atoms, 144 k-points, cell with vacuum, 6 steps): 41 s on 4 vCPUs (Intel Xeon Platinum 8488C).", "Our DFT code, r²SCAN relaxation in a fixed cell (40 atoms, 54 k-points, cell with vacuum, 6 steps): 39 s on 16 vCPUs (AMD EPYC).", "Our DFT code, r²SCAN single point (28 atoms, 169 k-points, cell with vacuum): 3 s on one H100 GPU.", "Our DFT code, r²SCAN single point, 4 runs: from 7 s (4 atoms, 5,184 k-points) to 24 s (16 atoms, 324 k-points, cell with vacuum) on 4 vCPUs, summing to 64 s.", "Our DFT code, r²SCAN single point (40 atoms, 117 k-points, cell with vacuum): 27 s on 16 vCPUs (AMD EPYC).", "Together these used 67 vCPU-minutes and 7 s of an H100.", "These runs were for 3 cuts of its faces together."]}}